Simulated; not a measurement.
{"formula": "Zr2CuZn3", "space_group": "Pmm2", "property": "surface energy and work function", "of": {"face": "(1 0 2)", "terminations": ["2 Zn, with Zr at 0.36 Å beneath it as cut", "CuZn, with Zr at 0.35 Å beneath it as cut"]}, "method": {"name": "r²SCAN on a slab", "program": "dft", "known_error": "In our r²SCAN tests on four faces of Fe and Ni, work functions were 0.25 to 1.0 eV too low, and Fe's mean surface energy matched measurement; other magnets' are untested."}, "notes": ["The slab was started in the crystal's magnetic order, and no other was tried at the face.", "The surface stress is rough: in our test on one face of a metal, it went from 0.8 to 1.9 N/m with the mesh and the thickness.", "The cut breaks 21.7 Zr–Zn (2.87 to 3.00 Å), 9.6 Zn–Zn (2.48 to 3.15 Å), 7.2 Zr–Cu (2.87 to 2.89 Å), 4.8 Zr–Zr (3.15 Å), 2.4 Cu–Cu (3.15 Å) and 2.4 Cu–Zn (2.46 Å) bonds per nm², for the two new faces together.", "The slab's two sides differ, so its energy and stress are their means, and any pair of numbers is in the order of the terminations.", "The slab is bare and stoichiometric. A learned potential (PET-OMat) chose its cut and starting positions, from which r²SCAN relaxed it, with its middle held. A reconstruction may have been missed, and no other thickness was tried."], "caution": "The crystal's structure or ground state is in some doubt; see the notes after the results.", "values": {"mean_surface_energy_J_per_m2": 1.52, "work_function_eV": [4.08, 3.96], "mean_tensile_surface_stress_averaged_over_directions_N_per_m": 0.8, "outer_atoms_move_out_from_slab_middle_A": [{"Zn": {"least": -0.29, "greatest": -0.16}}, {"Zn": -0.25, "Cu": -0.36}]}, "structure": {"cell": {"a": 3.154, "b": 4.27, "c": 7.408}, "sites": [["Zr", "1a", 0, 0, 0], ["Zr", "1b", 0, 0.5, 0.4798], ["Cu", "1c", 0.5, 0, 0.3242], ["Zn", "1c", 0.5, 0, 0.656], ["Zn", "1d", 0.5, 0.5, 0.1557], ["Zn", "1d", 0.5, 0.5, 0.8213]], "relaxed_in": "r²SCAN", "starting_structure": "a calculated one from the Alexandria database", "slab": {"atoms": 30, "thickness_A": 12.0, "surface_cell": {"a": 4.27, "b": 9.73, "gamma": 90.0}}}, "ground_state": {"method": "r²SCAN", "program": "dft", "energy_above_hull_meV_per_atom": 49, "magnetic_order": "ferromagnetic", "kind_of_order_is_decided_in_this_method": false}, "notes_on_the_results": {"notes": ["The remaining notes are on the crystal's structure and ground state.", "The magnetic order is undecided, since the lowest states are too close to rank with confidence. DFT often gives a metal weak moments that the real one lacks, so this one's may not be real."]}, "run_times": {"this_property": ["The learned potential PET-OMat, first guess at the structure, which DFT may not use (6 atoms): 12 s on 4 vCPUs (AMD EPYC).", "The learned potential PET-OMat, screening and relaxations of candidate slabs, 3 runs (at most 96 atoms): from 29 s (1 face) to 2.9 min (12 faces) on 16 vCPUs, summing to 4.0 min.", "r²SCAN relaxation in a fixed cell, 6 runs (spin-polarised, cell with vacuum): from 76 s (12 atoms, 108 k-points, 4 steps) to 7.5 min (30 atoms, 36 k-points, 5 steps) on 16 vCPUs (Intel Xeon), summing to 20 min.", "r²SCAN single point, 9 runs: from 22 s (6 atoms, 2,106 k-points) to 7.6 min (24 atoms, 126 k-points, spin-polarised, cell with vacuum) on 16 vCPUs (Intel Xeon), summing to 26 min.", "Together these used 13 vCPU-hours.", "These runs were for 4 cuts of its faces together."]}}